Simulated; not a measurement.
{"formula": "Y2RhIrSi4", "space_group": "Amm2", "property": "electric field gradients and quadrupole couplings", "method": {"name": "r²SCAN", "program": "dft", "known_error": "These runs use's own PAW data, which differ from the ground state's."}, "notes": ["The gradients are for atoms at rest. Vzz is the tensor's principal value of largest size. A coupling is the size of eQVzz/h, for the isotope's tabulated quadrupole moment Q (Stone, IAEA, INDC(NDS)-0833, 2021). A site's number counts its element's sites in the structure's order.", "Spin–orbit coupling is left out, which can move the gradients at and beside Ir. In our tests it moved some heavy elements' by next to nothing, and Bi's in Bi₂Se₃ by over half."], "caution": "Some of these results are doubtful; see the notes after them.", "structure": {"cell": {"a": 4.145, "b": 4.119, "c": 16.663}, "sites": [["Y", "2a", 0, 0, 0], ["Y", "2b", 0.5, 0, 0.2102], ["Rh", "2a", 0, 0, 0.7816], ["Ir", "2b", 0.5, 0, 0.428], ["Si", "2a", 0, 0, 0.3553], ["Si", "2a", 0, 0, 0.6422], ["Si", "2b", 0.5, 0, 0.5674], ["Si", "2b", 0.5, 0, 0.8536]], "relaxed_in": "r²SCAN", "starting_structure": "a calculated one from the Open Quantum Materials Database"}, "values": {"sites": {"Y1": {"Vzz_1e21_V_per_m2": 3.62, "asymmetry": 0.29}, "Y2": {"Vzz_1e21_V_per_m2": 3.27, "asymmetry": 0.25}, "Rh": {"Vzz_1e21_V_per_m2": 1.41, "asymmetry": 0.59}, "Ir": {"Vzz_1e21_V_per_m2": 3.89, "asymmetry": 0.18, "Vzz_axis": "along b", "isotope": "191Ir", "quadrupole_coupling_size_MHz": 76.8, "highest_NQR_line_MHz": 38.6}, "Si1": {"Vzz_1e21_V_per_m2": -1.51, "asymmetry": 0.92}, "Si2": {"Vzz_1e21_V_per_m2": 3.32, "asymmetry": 0.91}, "Si3": {"Vzz_1e21_V_per_m2": -3.27, "asymmetry": 0.91}, "Si4": {"Vzz_1e21_V_per_m2": -1.55, "asymmetry": 0.53}}}, "ground_state": {"method": "r²SCAN", "program": "dft", "energy_above_hull_meV_per_atom": 31, "magnetic_order": "none"}, "notes_on_the_results": {"notes": ["At Ir, a coarser mesh of k-points changes the gradient by 11%.", "By Löwdin's projections in the DFT code, Ir's d orbitals hold 8.16 electrons, and dxy + dx²−y² − (dxz + dyz)/2 − dz² is +0.01, with z along the axis of Vzz. These counts move charge from anions to cations, so they compare only between sites with like neighbours, and to about 0.03 electron. A positive imbalance makes Vzz more positive, but uneven p orbitals, which aren't counted, often outweigh it.", "The gradient at Ir is less sure than the known error says.", "At Y1, Y2, Rh, Si1, Si2, Si3 and Si4, a coarser mesh of k-points may change the gradient by up to a quarter, or by 0.04 × 10²¹ V/m² where it is small.", "Where the asymmetry is near 1, Vzz's sign and axis say little."]}, "run_times": {"this_property": ["r²SCAN single point with electric field gradients (8 atoms, 2,750 k-points): 1.8 min on 4 vCPUs (Intel Xeon).", "r²SCAN single point with electric field gradients on a coarser k-mesh as a check (8 atoms, 1,296 k-points): 91 s on 4 vCPUs (Intel Xeon).", "r²SCAN single point (8 atoms, 576 k-points): 29 s on 4 vCPUs (AMD EPYC).", "Together these used 15 vCPU-minutes."]}}